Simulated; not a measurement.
{"formula": "Y2CoB6", "space_group": "Pbam", "property": "plasma frequency and Fermi velocity", "method": {"name": "r²SCAN", "program": "The DFT code and BoltzTraP2 26.3.1", "known_error": "In our tests on 28 metals, its plasma frequencies missed the measured ones by 13% in the median and were mostly too high, most of all in the magnets Fe and FeSn, at 1.7 and 2.6 times the measured."}, "notes": ["BoltzTraP2 interpolated the bands from 268 irreducible k-points. The sums over the Fermi surface are at 300 K, without spin–orbit coupling. The plasma frequency is Drude's, unscreened. All electrons are taken to have one mean free path λ, which isn't calculated. Correlations that make electrons heavier are left out.", "These are the figures of the magnetic order that is given, and can change much with that order.", "The remaining notes are on the crystal's structure and ground state.", "r²SCAN puts the magnetic metals Cr, Fe and Co too low in energy beside many of their compounds, so one that has been made can seem unstable, most of all where that element is among its competing phases.", "r²SCAN can give a metal moments that are too large, or that the real one lacks, and can choose the wrong order."], "caution": "The crystal's structure or ground state is in some doubt; see the notes after the results.", "values": {"plasma_frequency_eV": 2.11, "rms_fermi_velocity_1e5_m_per_s": 2.92, "resistivity_times_mean_free_path_1e-16_ohm_m2": 35.1, "lowest_plasma_frequency_eV": 0.81, "highest_plasma_frequency_eV": 3.13, "resistivity_times_mean_free_path_along_best_axis_1e-16_ohm_m2": 17.2, "resistivity_times_mean_free_path_along_worst_axis_1e-16_ohm_m2": 143}, "structure": {"cell": {"a": 9.117, "b": 11.475, "c": 3.602}, "sites": [["Y", "4g", 0.0565, 0.1295, 0], ["Y", "4g", 0.1743, 0.4145, 0], ["Co", "4g", 0.1388, 0.6786, 0], ["B", "4h", 0.014, 0.2886, 0.5], ["B", "4h", 0.0538, 0.5678, 0.5], ["B", "4h", 0.1114, 0.9696, 0.5], ["B", "4h", 0.1342, 0.8144, 0.5], ["B", "4h", 0.2084, 0.2351, 0.5], ["B", "4h", 0.2464, 0.5818, 0.5]], "relaxed_in": "r²SCAN", "starting_structure": "a calculated one from the Open Quantum Materials Database"}, "ground_state": {"method": "r²SCAN", "program": "dft", "energy_above_hull_meV_per_atom": 34, "magnetic_order": "antiferromagnetic", "kind_of_order_is_decided_in_this_method": false}, "notes_on_the_results": {"notes": ["The plasma frequency is 3.13 eV along c, 1.71 along a and 0.81 along b, with a root mean square of 2.11. On their own k-mesh, these sums have 0.21 states per eV and atom at the Fermi level.", "The resistivity times λ is 17.2 × 10⁻¹⁶ Ω m² along c, 49.0 along a and 143 along b, with a harmonic mean of 35.1.", "The remaining notes are on the crystal's structure and ground state.", "The magnetic order is undecided, since the lowest states are too close to rank with confidence."]}, "run_times": {"this_property": ["r²SCAN single point with band energies, 5 runs (36 atoms, 240 k-points, spin-polarised): from 87 s (bands at 50 k-points) to 4.3 min (bands at 320 k-points) on 16 vCPUs, summing to 14 min.", "BoltzTraP2, band interpolation and Boltzmann transport, 3 runs (36 atoms, 16 bands): from 3 s (50 irreducible k-points) to 4 s (268 irreducible k-points) on 4 vCPUs (AMD EPYC), summing to 10 s.", "Together these used 3.8 vCPU-hours."]}}